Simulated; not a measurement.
{"formula": "SrMgTe2", "space_group": "Pnma", "property": "orbital make-up of the electronic states", "method": {"name": "r²SCAN+rVV10, with Löwdin's projections of the states", "program": "our DFT code", "known_error": "In our tests on 61 crystals, our DFT code and VASP agreed within 0.05 eV on a centre and 1 point on a share nine times in ten, but another choice of orbitals often changes a share by 10 to 60% of itself, and typically moves a centre by 0.1 eV, or by 0.3 for an early metal's d and 0.7 for a metal's p."}, "notes": ["Our DFT code projects the states on free atoms' orbitals, made orthogonal by Löwdin's method, and our own script averages over energy, so counts and shares are approximate.", "A shell's centre is the mean energy of the middle 80% of its filled states, over all its element's atoms, and its marks are the means around their 10% and 90% points. Its count includes its share of the bonds, so a formally empty shell has one too.", "Energies are from the valence-band top, and states are counted down to −17 eV. A shell may have gaps between its marks, so its centre is a mean and needn't be a level. Weight in a distant band can pull a mark far out, and the centre too.", "The shares of the highest filled and the lowest empty state are means over any states that are degenerate with them. Those within 0.3 eV can differ, since a flatter band nearby can outweigh that state.", "The rest of the states lies in shells that aren't named, such as most elements' outer s, or in no orbital, as between the atoms. Most metals' empty p shells aren't projected on, so their neighbours' counts and shares take in part of that weight.", "The empty d shell of Sr is projected on for the shares, and not for the counts.", "The d shell of Sr is wide enough to take in part of the neighbours' states, so its weight in the filled states can be too high.", "These states are calculated without spin–orbit coupling, which would split Te 5p.", "The remaining notes are on the crystal's structure and ground state.", "The gap in r²SCAN+rVV10 is typically 20 to 30% too narrow, by our tests.", "With spin–orbit coupling a gap in r²SCAN+rVV10 is usually too narrow, so it needn't be nearer the real one than the gap without."], "values": {"filled_shells": {"Te 5s": {"electrons_per_atom": 1.8, "centre_eV": -10.1, "lower_mark_eV": -10.5, "upper_mark_eV": -9.5}, "Te 5p": {"electrons_per_atom": 5.4, "centre_eV": -1.61, "lower_mark_eV": -3.0, "upper_mark_eV": -0.5}}, "shares_within_0.3_eV_of_the_valence_band_top_percent": {"Te 5p": 90, "Sr 4d": 7, "the rest": 2}, "shares_within_0.3_eV_of_the_conduction_band_bottom_percent": {"Sr 4d": 70, "Te 5p": 6, "Te 5s": 2, "the rest": 23}, "shares_of_the_highest_filled_state_percent": {"Te 5p": 91, "Sr 4d": 8, "the rest": 1}, "shares_of_the_lowest_empty_state_percent": {"Sr 4d": 59, "Te 5p": 6, "Te 5s": 4, "the rest": 31}}, "structure": {"cell": {"a": 6.834, "b": 4.632, "c": 17.946}, "sites": [["Sr", "4c", 0.2477, 0.25, 0.0641], ["Mg", "4c", 0.3213, 0.25, 0.8317], ["Te", "4c", 0.2251, 0.25, 0.6843], ["Te", "4c", 0.2531, 0.25, 0.4258]], "relaxed_in": "r²SCAN+rVV10", "starting_structure": "a calculated one from the Alexandria database"}, "ground_state": {"method": "r²SCAN+rVV10", "program": "our DFT code", "energy_above_hull_meV_per_atom": 101, "magnetic_order": "none"}, "run_times": {"this_property": ["Our DFT code, r²SCAN+rVV10 single point with density of states, 2 runs (16 atoms, 72 k-points, 384-point k-mesh for the density of states): 33 to 35 s each on 16 vCPUs (AMD EPYC).", "Of these, the runs added for the analysis of the shells (methods run: r²SCAN+rVV10) used 9.3 vCPU-minutes.", "Of these, the runs added for the analysis of the band edges (methods run: r²SCAN+rVV10) used 8.8 vCPU-minutes.", "A calculation may also rest on runs that weren't added for it."]}}